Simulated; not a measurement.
{"formula": "CuMgP2O7", "space_group": "P-1", "property": "relaxed structure and formation energy", "method": {"name": "r²SCAN", "program": "dft", "known_error": "On oxides and halides in our tests, it missed measured formation enthalpies by 0.07 eV per atom and volumes by 1% on average. Its competing phases and elements may have used any of our builds. Put on one zero, their energies agreed within 0.13 meV per atom in nine of ten, but about one magnetic run in fifty ended in another state."}, "notes": ["A learned potential took the relaxation's first steps, and DFT finished it. No distortion of lower symmetry was looked for, except any that an order of spins or orbitals brings, so the crystal may be unstable against one.", "The hull is built from a list of measured and predicted phases of these elements, in the same method. Most of those were relaxed by a learned potential and then loosely by DFT, which in a few left the potential's cell as it was.", "In our tests the cohesive energies of 22 transition metals missed by 0.4 eV per atom on average, and a compound carries its elements' errors in proportion.", "A label such as P1 counts that element's sites, in the structure's order.", "The formation energy is relative to fcc Cu, hcp Mg, black P (measured enthalpies usually start from red P or else from white P, which lies higher) and O₂ molecules.", "Its gap is called direct or indirect in the zone of the magnetic cell, which is twice as large as the crystal's primitive cell and folds its bands.", "r²SCAN can choose the wrong magnetic order, or give one to a crystal that really has none."], "caution": "Some of these results are doubtful; see the notes after them.", "structure": {"cell": {"a": 6.109, "b": 6.259, "c": 7.174, "alpha": 69.49, "beta": 75.84, "gamma": 80.93}, "sites": [["Cu", "2i", 0.1661, 0.0922, 0.2772], ["Mg", "2i", 0.4427, 0.2846, 0.6948], ["P", "2i", 0.1039, 0.6387, 0.1733], ["P", "2i", 0.3379, 0.7896, 0.7344], ["O", "2i", 0.1284, 0.2536, 0.8585], ["O", "2i", 0.1125, 0.3926, 0.3085], ["O", "2i", 0.1478, 0.9479, 0.647], ["O", "2i", 0.2413, 0.7851, 0.2303], ["O", "2i", 0.2502, 0.6231, 0.9552], ["O", "2i", 0.4485, 0.63, 0.6139], ["O", "2i", 0.507, 0.9379, 0.7486]], "relaxed_in": "r²SCAN", "before_relaxation": {"source": "a calculated one from the Alexandria database", "space_group": "P-1", "cell": {"a": 6.177, "b": 6.339, "c": 7.418, "alpha": 70.89, "beta": 74.38, "gamma": 81.2}, "sites": [["Cu", "2i", 0.1768, 0.0928, 0.2715], ["Mg", "2i", 0.4401, 0.2895, 0.6899], ["P", "2i", 0.1148, 0.6371, 0.1689], ["P", "2i", 0.3324, 0.7913, 0.7328], ["O", "2i", 0.121, 0.2644, 0.8464], ["O", "2i", 0.1339, 0.395, 0.295], ["O", "2i", 0.138, 0.9408, 0.6578], ["O", "2i", 0.2537, 0.7837, 0.2234], ["O", "2i", 0.2549, 0.6274, 0.9493], ["O", "2i", 0.443, 0.6324, 0.611], ["O", "2i", 0.4998, 0.9472, 0.7376]]}}, "values": {"formation_energy_eV_per_atom": -2.276, "energy_above_hull_meV_per_atom": 27, "cohesive_energy_eV_per_atom": 5.21, "band_gap_eV": 1.93, "gap_is_direct": false, "least_direct_gap_eV": 1.95, "density_g_per_cm3": 3.5, "volume_Å3_per_atom": 11.29, "magnetic_order": "antiferromagnetic", "kind_of_order_is_decided_in_this_method": true, "net_moment_μB_per_formula_unit": 0.0, "dimensions_of_bonding": 3, "is_polar": false, "nearest_neighbours_Å": {"P–O": 1.51, "Cu–O": 1.89, "Mg–O": 1.99}, "neighbours": {"Cu": "5 O (4 at 1.89 to 2.03 and 1 at 2.46 Å) [distorted CuO₅ square pyramid; 1 more O at 2.87 Å]", "Mg": "5 O at 1.99 to 2.07 Å [distorted MgO₅ trigonal bipyramid]", "P1 and P2": "4 O at 1.51 to 1.63 Å", "O1": "1 P at 1.51 Å and 1 Mg at 1.99 Å", "O2": "1 P at 1.51 Å and 1 Cu at 1.94 Å (P–O–Cu 138°)", "O3": "1 P at 1.51 Å and 2 Cu at 1.89 and 2.46 Å", "O4 and O7": "1 P at 1.54 Å, 1 Cu at 1.94 to 2.03 Å and 1 Mg at 2.06 to 2.07 Å", "O5": "2 P at 1.58 and 1.63 Å (139° apart)", "O6": "1 P at 1.52 Å and 2 Mg at 2.04 and 2.05 Å"}, "shortest_distances_of_other_pairs_Å": {"Cu–Mg": 3.07, "Mg–Mg": 3.15, "Cu–Cu": 3.26}, "lowest_mixture_of_other_formulas": [{"formula": "Cu2P2O7", "space_group": "C2/c", "share_of_atoms": 0.5, "formation_energy_eV_per_atom": -1.811, "structure_is_from": "the Materials Project"}, {"formula": "Mg2P2O7", "space_group": "P2_1/c", "share_of_atoms": 0.5, "formation_energy_eV_per_atom": -2.772, "structure_is_from": "the Materials Project"}], "energy_above_that_mixture_meV_per_atom": 16}, "notes_on_the_results": {"notes": ["Through its 5 O, Cu shares edges with 1 Cu and 1 Mg, and corners with 5 P. Through its 5 O, Mg shares edges with 1 Cu and 1 Mg, and corners with 5 P. Through its 4 O, P1 shares corners with 2 Cu, 2 Mg and 1 P (P–O–P 139°). Through its 4 O, P2 shares corners with 3 Cu, 3 Mg and 1 P (P–O–P 139°).", "The crystal lies 27 meV per atom above another structure of this formula, one from the Materials Project in space group P-1 too but with its atoms arranged differently. That structure has a formation energy of −2.303 eV per atom and 10.7 Å³ per atom, and is listed with 22 atoms in its primitive cell. On its own mesh of k-points, that structure's gap is 1.7 eV in r²SCAN (a full calculation may find another magnetic order, and a gap that differs by about 1 eV).", "Without a U, the gap in r²SCAN of a compound with moments on an open d shell can be several times too narrow."]}, "run_times": {"relaxation_and_ground_state": ["The learned potential PET-MAD, first guess at the structure, which DFT may not use (22 atoms): 14 s on 4 vCPUs (AMD EPYC).", "r²SCAN single point, 26 runs (spin-polarised): from 5 s (22 atoms, 36 k-points, light settings) to 34 s (44 atoms, 84 k-points) on 16 vCPUs (AMD EPYC), summing to 4.6 min.", "r²SCAN single point (22 atoms, 36 k-points, light settings): 11 s on 4 vCPUs (AMD EPYC).", "r²SCAN relaxation (22 atoms, 48 k-points, spin-polarised, 8 steps): 18 s on 16 vCPUs (AMD EPYC).", "r²SCAN single point with band energies, 2 runs (44 atoms, 84 k-points, spin-polarised): 57 s (bands at 52 k-points) and 89 s (bands at 108 k-points) on 16 vCPUs (AMD EPYC).", "Together these used 2.0 vCPU-hours."]}}